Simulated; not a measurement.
{"subject": "InP with Hg on 6.25% of the In sites (1.2×10²¹ cm⁻³)", "series": ["Dopants on 6.25% of the In sites of InP (1.2×10²¹ cm⁻³)", "Hg on In in InP"], "host": {"name": "InP", "space_group": "F-43m", "conventional_vectors_ang": {"a": [5.886, 0.0, 0.0], "b": [0.0, 5.886, 0.0], "c": [0.0, 0.0, 5.886]}, "about": "Its lattice was relaxed beforehand in our DFT code, with r²SCAN+rVV10.", "conduction_edge_at": "Γ", "valence_edge_at": "Γ"}, "cell": {"about": "One neutral dopant in a periodic cell with the undoped lattice, so the dopants form an ordered array, all of them substitutional, with no pairs, clusters or compensating defects. It doesn't show whether so much can be dissolved, or how much of it would be active in a real sample. In particular, one neutral dopant can't form a negative DX centre by taking another's electron.", "formula": "In15P16Hg", "nearest_dopants_apart_ang": 10.2, "vectors_ang": [[-5.886, 5.886, 5.886], [5.886, -5.886, 5.886], [5.886, 5.886, -5.886]]}, "structure": {"method": "r²SCAN in VASP 6.6.1 (our patched build), on a k-mesh of 3×3×3, through Γ, with our own optimiser. PBEsol first relaxed 6 starts with no symmetry in a cell of 64 atoms: the dopant on its site, with its neighbours moved out or in, with a bond broken in either of two ways, and shaken. r²SCAN then relaxed the lowest few there, each with the symmetry that it nearly had, and the best once more with no symmetry and a bond stretched. The lowest, and up to three others that might be lower at this concentration, were then relaxed in this cell. A form with less symmetry is taken only if it's lower by about 0.03 eV. In r²SCAN, a dopant whose valence differs from the replaced atom's began with a moment, and unless one is given lost it, or was lower without it. A hybrid's own relaxation, which wasn't run, might trap a carrier that this leaves free.", "site": "In site, beside 4 P", "point_group": "-43m", "keeps_the_site's_symmetry": true, "dopant's_move_ang": 0.0, "bonds_ang": ["P 2.544", "P 2.544", "P 2.544", "P 2.544"], "the_replaced_atom's_bonds_ang": ["P 2.549", "P 2.549", "P 2.549", "P 2.549"], "atoms_near_the_dopant_ang": ["Hg 0.000 0.000 0.000", "P 1.469 -1.469 -1.469", "P -1.469 1.469 -1.469", "P -1.469 -1.469 1.469", "P 1.469 1.469 1.469", "In -0.016 -2.936 2.936", "In -0.016 2.936 -2.936", "In -2.936 -0.016 2.936", "In 2.936 2.936 0.016", "In 2.936 0.016 2.936", "In -2.936 2.936 -0.016", "In 0.016 2.936 2.936", "In 0.016 -2.936 -2.936", "In 2.936 -0.016 -2.936", "In 2.936 -2.936 -0.016", "In -2.936 0.016 -2.936", "In -2.936 -2.936 0.016"]}, "lattice_strain": {"method": "r²SCAN in VASP 6.6.1 (our patched build): the doped cell's stress, less the undoped cell's and corrected for the plane waves' cutoff and the forces left on its atoms, over the host's stiffness. This is the strain that would free the cell, to first order, averaged over the dopant's orientations. It includes the free carriers' own effect. The bands below are at the undoped lattice, and the gap's further change is the undoped host's under this strain, in r²SCAN.", "known_error": "Against measured lattices, for 17 dopants in Si, Ge, diamond, GaAs, GaSb and two oxides, the median error in the strain over the dopants' density was 0.25 Å³, or 9%, with every sign right, which passed our check. In those oxides, Nb's in SrTiO₃ was 1% too large, and Sn's in In₂O₃ 37% too small. It has no layered host.", "mean_linear_strain_percent": -0.064, "linear_strain_over_the_dopants'_density_ang3": -0.52, "gap's_further_change_eV": 0.011}, "bands": {"method": "Each method is a self-consistent run in VASP 6.6.1 (our patched build) on the structure above, with a Gaussian smearing of 0.08 eV and no spin–orbit coupling. Our own script unfolds its orbitals by projecting them on the host's Bloch states. A doped cell's band edge is where most of the weight of the host's edge state has gone, so the dopant's own states may lie in the gap beyond it. Where the dopant splits degenerate states, an edge or valley is the mean of those that fold onto one k-point of the cell. Changes are from the same cell with no dopant, and an edge's own shift is against the mean potential at the cores of the host's atoms beyond the dopant's neighbours. A share on an atom is that of the weight within all the atoms' spheres. Carriers count as free where over half of their orbital (or 35%, if that gives a whole number of them) lies on the host's few states nearest the edge, or nearly all on its nearest dozen, and the edge itself holds some. Two filled orbitals that share one such state evenly count as one. The plane waves reach 330 eV, with the PAW files Hg, In_d_GW and P_GW. The undoped host's Fermi surface for that many carriers comes from fine k-meshes of its primitive cell, in the same method, at 0 K, and gives the rigid bands' values. The unfolded band's shift and slope at 4 pairs of k-points then give the values with the dopant, and those with the same carriers in a uniform background in its place. Those points lie away from the array's Bragg planes, on HSE06's surface for the nearest of 0.5, 1, 2 or 3 carriers in the cell. An ordered array also slows an orbital just by mixing in the host's states that it folds nearby, as a random alloy wouldn't. So the slope is divided by that which the same mixture of up to 14 of the nearest would have in the rigid bands. The Fermi level and the edges keep the array's repulsion between those states, except among nearly level ones, whose mean is taken. The optical mass is ne²/ε₀ωp², with ωp unscreened, so a measured plasma edge lies lower by about √ε∞. It has no enhancement by phonons. None of these functionals has the carriers' dynamical screening, which narrows a real doped crystal's gap, and only the hybrid has part of their exchange. The absorption edge is the lowest vertical transition that the carriers don't block, whether or not it's allowed, with no excitons or band tails. The band that holds no carriers is taken to shift as its edge does. The array folds host states near the valence edge onto each other, and the dopant's self-consistent potential mixes them. The scattering potential is the root-mean-square matrix element between those that first become nearly level, about 0.25 eV from the edge and 0.76 Å⁻¹ apart, times the cell's volume. Where a second band is nearly level at the same wavevector, the mean includes the element with it too, which may be zero by symmetry. In the Born approximation the rate of scattering between them goes as its square. It isn't a mobility, and says nothing of scattering between other states. It's left out where the dopant mixes them strongly with further levels.", "known_error": "The masses missed our check against measured plasma energies: for 10 pairs of host and dopant, HSE06's median error was 32%, and the meta-GGAs' 19 to 34%. In HSE06, Mo in In₂O₃ got no mass, and counts as a miss. P in Ge was within 1%, Sn in In₂O₃ about 10% too light, C in GaAs 45% too heavy, and Nb in SrTiO₃ 65% too light. Two labs' masses for Al in ZnO themselves differ by a factor of 1.8. The rise of the absorption edge, or of the Fermi level over the valence edge, missed our check: for 10 donors in oxides and GaN, HSE06's was always above the measured one, by a median of 0.24 eV, or 82%, and the meta-GGAs' by 0.23 to 0.29 eV. It had the right order in 39 of the 41 pairs of one lab's samples that differ by over 0.05 eV. The gap's narrowing by carriers missed our check: for Si in β-Ga₂O₃ and Zn in GaAs, HSE06 gave only about 12% of that inferred from measurements, and the meta-GGAs about 5%. In our tests on F in ZnO and Al in Si, a cutoff of 620 eV with finer grids moved the meta-GGAs' change of gap, Fermi level and mass by at most 1%. For Al in 54 atoms of Si, a finer k-mesh moved HSE06's by 3%, 1% and under 1%. The array's shape matters. For 147 dopants in two shapes of cell, scaled to one concentration, r²SCAN's change of gap differed by a median of 0.012 eV (28% of it), and for one in ten by over 0.04 eV, or more than its own size. Between two shapes of cell, for 120 donors and acceptors in r²SCAN, the dopant's effect on the Fermi level differed by a median of 0.006 eV (2% of its depth), and for one in ten by over 0.04 eV (9%). Its effect on the mass differed by under 4% of the mass for nine in ten. ", "HSE06, a screened hybrid": {"k_mesh": "2×2×2, shifted off Γ", "spin": "It was run without spin.", "outcome": "Each dopant gives 1 free hole to the host's valence band, or 1.2×10²¹ cm⁻³.", "undoped_gap_eV": 1.389, "gap_change_eV": -0.145, "conduction_edge": {"shift_eV": 0.044, "weight_kept_percent": 100, "on_the_dopant_percent": 2.4}, "valence_edge": {"shift_eV": 0.189, "weight_kept_percent": 94, "on_the_dopant_percent": 5.0}, "free_holes": {"with_the_dopant": {"fermi_level_below_the_valence_edge_eV": 0.256, "fermi_level_below_the_conduction_edge_eV": 1.501, "absorption_edge's_rise_eV": 0.333, "optical_mass_in_electron_masses": 0.505, "unscreened_plasma_energy_eV": 1.83}, "undoped_in_a_uniform_background": {"gap_change_eV": -0.009, "fermi_level_below_the_valence_edge_eV": 0.289, "absorption_edge's_rise_eV": 0.501, "optical_mass_in_electron_masses": 0.517, "unscreened_plasma_energy_eV": 1.81}, "undoped_with_rigid_bands": {"fermi_level_below_the_valence_edge_eV": 0.284, "absorption_edge's_rise_eV": 0.506, "optical_mass_in_electron_masses": 0.516, "unscreened_plasma_energy_eV": 1.81, "states_at_the_fermi_level_per_eV_cm3": 6.8e+21}}, "band_at_the_fermi_surface": {"slope_over_the_undoped_band's": 1.02, "at_each_pair_of_k_points": [1.02, 1.03, 1.02, 1.02], "with_only_the_seven_nearest_put_down_to_the_array": 1.01, "with_the_array's_own_slowing": 0.93, "weight_kept_percent": 78, "on_the_dopant_percent": 6.8, "mostly_in_its_shell": "d", "on_the_replaced_atom_when_undoped_percent": 1.6}, "scattering_potential_for_holes_eV_ang3": 100.0}, "r²SCAN, a meta-GGA": {"k_mesh": "6×6×6, shifted off Γ", "spin": "It was started with a moment, and lost it.", "outcome": "Each dopant gives 1 free hole to the host's valence band, or 1.2×10²¹ cm⁻³.", "gap_change_eV": -0.126, "conduction_edge": {"shift_eV": 0.056, "weight_kept_percent": 100, "on_the_dopant_percent": 2.2}, "valence_edge": {"shift_eV": 0.182, "weight_kept_percent": 93, "on_the_dopant_percent": 5.6}, "free_holes": {"with_the_dopant": {"fermi_level_below_the_valence_edge_eV": 0.241, "fermi_level_below_the_conduction_edge_eV": 1.191, "absorption_edge's_rise_eV": 0.332, "optical_mass_in_electron_masses": 0.528, "unscreened_plasma_energy_eV": 1.79}, "undoped_in_a_uniform_background": {"gap_change_eV": 0.024, "fermi_level_below_the_valence_edge_eV": 0.271, "absorption_edge's_rise_eV": 0.511, "optical_mass_in_electron_masses": 0.54, "unscreened_plasma_energy_eV": 1.77}, "undoped_with_rigid_bands": {"fermi_level_below_the_valence_edge_eV": 0.273, "absorption_edge's_rise_eV": 0.49, "optical_mass_in_electron_masses": 0.534, "unscreened_plasma_energy_eV": 1.78, "states_at_the_fermi_level_per_eV_cm3": 7.1e+21}, "rigid_bands'_change_with_spin_orbit_coupling": {"fermi_level's_depth_eV": 0.029, "optical_mass_percent": 4}}, "band_at_the_fermi_surface": {"slope_over_the_undoped_band's": 1.01, "at_each_pair_of_k_points": [1.01, 1.02, 1.01, 1.01], "with_only_the_seven_nearest_put_down_to_the_array": 1.0, "with_the_array's_own_slowing": 0.91, "weight_kept_percent": 76, "on_the_dopant_percent": 7.5, "mostly_in_its_shell": "d", "on_the_replaced_atom_when_undoped_percent": 1.7}, "scattering_potential_for_holes_eV_ang3": 100.0}, "TASK, a meta-GGA made for band gaps": {"k_mesh": "6×6×6, shifted off Γ", "spin": "It was started with a moment, and lost it.", "outcome": "Each dopant gives 1 free hole to the host's valence band, or 1.2×10²¹ cm⁻³.", "gap_change_eV": -0.151, "conduction_edge": {"shift_eV": 0.05, "weight_kept_percent": 100, "on_the_dopant_percent": 2.8}, "valence_edge": {"shift_eV": 0.201, "weight_kept_percent": 93, "on_the_dopant_percent": 5.9}, "free_holes": {"with_the_dopant": {"fermi_level_below_the_valence_edge_eV": 0.249, "fermi_level_below_the_conduction_edge_eV": 1.912, "absorption_edge's_rise_eV": 0.3, "optical_mass_in_electron_masses": 0.511, "unscreened_plasma_energy_eV": 1.82}, "undoped_in_a_uniform_background": {"gap_change_eV": 0.029, "fermi_level_below_the_valence_edge_eV": 0.283, "absorption_edge's_rise_eV": 0.514, "optical_mass_in_electron_masses": 0.52, "unscreened_plasma_energy_eV": 1.8}, "undoped_with_rigid_bands": {"fermi_level_below_the_valence_edge_eV": 0.286, "absorption_edge's_rise_eV": 0.488, "optical_mass_in_electron_masses": 0.514, "unscreened_plasma_energy_eV": 1.81, "states_at_the_fermi_level_per_eV_cm3": 6.8e+21}}, "band_at_the_fermi_surface": {"slope_over_the_undoped_band's": 1.01, "at_each_pair_of_k_points": [1.01, 1.02, 1.0, 1.0], "with_only_the_seven_nearest_put_down_to_the_array": 1.0, "with_the_array's_own_slowing": 0.91, "weight_kept_percent": 76, "on_the_dopant_percent": 8.0, "mostly_in_its_shell": "d", "on_the_replaced_atom_when_undoped_percent": 1.6}, "scattering_potential_for_holes_eV_ang3": 110.0}, "LAK, a meta-GGA made for gaps and bonding": {"k_mesh": "6×6×6, shifted off Γ", "spin": "It was started with a moment, and lost it.", "outcome": "Each dopant gives 1 free hole to the host's valence band, or 1.2×10²¹ cm⁻³.", "gap_change_eV": -0.153, "conduction_edge": {"shift_eV": 0.049, "weight_kept_percent": 100, "on_the_dopant_percent": 2.5}, "valence_edge": {"shift_eV": 0.201, "weight_kept_percent": 91, "on_the_dopant_percent": 6.4, "split_between": [{"shift_eV": -0.655, "weight_percent": 8}, {"shift_eV": 0.202, "weight_percent": 91}]}, "free_holes": {"with_the_dopant": {"fermi_level_below_the_valence_edge_eV": 0.22, "fermi_level_below_the_conduction_edge_eV": 1.666, "absorption_edge's_rise_eV": 0.263, "optical_mass_in_electron_masses": 0.565, "unscreened_plasma_energy_eV": 1.73}, "undoped_in_a_uniform_background": {"gap_change_eV": 0.018, "fermi_level_below_the_valence_edge_eV": 0.256, "absorption_edge's_rise_eV": 0.47, "optical_mass_in_electron_masses": 0.575, "unscreened_plasma_energy_eV": 1.71}, "undoped_with_rigid_bands": {"fermi_level_below_the_valence_edge_eV": 0.258, "absorption_edge's_rise_eV": 0.454, "optical_mass_in_electron_masses": 0.569, "unscreened_plasma_energy_eV": 1.72, "states_at_the_fermi_level_per_eV_cm3": 7.5e+21}}, "band_at_the_fermi_surface": {"slope_over_the_undoped_band's": 1.01, "at_each_pair_of_k_points": [1.01, 1.02, 1.0, 1.0], "with_only_the_seven_nearest_put_down_to_the_array": 0.99, "with_the_array's_own_slowing": 0.89, "weight_kept_percent": 73, "on_the_dopant_percent": 8.5, "mostly_in_its_shell": "d", "on_the_replaced_atom_when_undoped_percent": 1.7}, "scattering_potential_for_holes_eV_ang3": 110.0}, "agreement": "The methods agree on the number of free carriers. At the undoped lattice the gap narrows in HSE06, r²SCAN, TASK and LAK. Against the rigid bands', the optical mass changes by no more than 8% in HSE06, r²SCAN, TASK and LAK."}, "run_times": ["PBEsol relaxation of a doped cell in VASP, 6 runs (64 atoms): 148 to 298 s each on 8 vCPUs (AMD EPYC, Intel Xeon).", "r²SCAN relaxation of a doped cell in VASP, 2 runs (64 atoms): 841 to 3,410 s each on 32 vCPUs (AMD EPYC, Intel Xeon).", "r²SCAN relaxation of a doped cell in VASP (32 atoms): 440 s on 8 vCPUs (Intel Xeon).", "r²SCAN bands of the doped cell in VASP (32 atoms): 461 s on 16 vCPUs (AMD EPYC).", "r²SCAN relaxation of a doped cell in VASP (32 atoms): 160 s on 16 vCPUs (AMD EPYC).", "r²SCAN stress of the doped cell in VASP (32 atoms): 1,042 s on 16 vCPUs (AMD EPYC).", "r²SCAN stress of the undoped cell in VASP (32 atoms): 750 s on 16 vCPUs (AMD EPYC).", "r²SCAN bands of the doped cell in VASP (32 atoms): 547 s on 32 vCPUs (AMD EPYC).", "r²SCAN bands of the undoped cell in VASP (32 atoms): 555 s on 16 vCPUs (AMD EPYC).", "r²SCAN bands of the undoped cell with carriers in a uniform background in VASP (32 atoms): 738 s on 16 vCPUs (AMD EPYC).", "TASK bands of the doped cell in VASP (32 atoms): 818 s on 32 vCPUs (AMD EPYC).", "TASK bands of the undoped cell in VASP (32 atoms): 650 s on 16 vCPUs (AMD EPYC).", "TASK bands of the undoped cell with carriers in a uniform background in VASP (32 atoms): 577 s on 16 vCPUs (AMD EPYC).", "LAK bands of the doped cell in VASP (32 atoms): 641 s on 32 vCPUs (AMD EPYC).", "LAK bands of the undoped cell in VASP (32 atoms): 702 s on 16 vCPUs (AMD EPYC).", "LAK bands of the undoped cell with carriers in a uniform background in VASP (32 atoms): 712 s on 16 vCPUs (AMD EPYC).", "HSE06 bands of the doped cell in VASP (32 atoms): 990 s on 32 vCPUs (AMD EPYC).", "HSE06 bands of the undoped cell in VASP (32 atoms): 1,728 s on 32 vCPUs (AMD EPYC).", "HSE06 bands of the undoped cell with carriers in a uniform background in VASP (32 atoms): 1,681 s on 32 vCPUs (AMD EPYC)."]}